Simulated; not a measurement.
{"formula": "SrHfS3", "space_group": "Pnma", "property": "point defect", "of": {"defect": "Cl on S's site", "site": ["S", "4c", 0.4823, 0.25, 0.5941]}, "method": {"name": "HSE06 supercell at one k-point, with the atoms held where r²SCAN left them after a search in PBEsol, and corrected for its size", "program": "VASP 6.6.1, with our DFT code for the band gap and the permittivities, and pydefect 0.10.1 for the correction", "known_error": "Twenty donors' levels were 0.13 eV from measured ones on average, but the eight deeper than 0.1 eV were 0.3 off and the worst 1.2."}, "notes": ["Charges from +1 to −1 were calculated, in a supercell of 60 atoms whose images lie 9.8 Å apart. There, at one mean-value k-point, away from Γ, VASP relaxed eleven defect structures with PBEsol, and then, with r²SCAN, the best at each charge that the defect held. A relaxation stops, often at its first step in the second functional, once it is predicted to gain under 4 meV more in the first or 8 meV in the second, and that gain is counted. One that runs out of steps may have up to 50 meV left. The size correction (after Kumagai and Oba) uses a static permittivity of 36 to 40 by axis. Of two sites it is on the one that is lowest at a charge of +1, by 0.08 eV in PBEsol. Its other charges were started only there, and on another site its levels may differ.", "Only the nearest neighbours are listed, so longer bonds may be left out.", "A shallow level's depth isn't the hybrid's own, since the model takes its mass and permittivity from the study in r²SCAN.", "The remaining notes are on the crystal's structure and ground state.", "The gap in r²SCAN is typically 20 to 30% too narrow, by our tests.", "With spin–orbit coupling a gap in r²SCAN is usually too narrow, so it needn't be nearer the real one than the gap without."], "caution": "Some of these results are doubtful; see the notes after them.", "values": {"host_band_gap_eV": 2.32, "stable_charges": [1, 0], "transition_levels": [{"charges": "+1/0", "above_valence_band_eV": 2.32, "below_conduction_band_eV": 0.0, "kind": "shallow donor"}]}, "structure": {"cell": {"a": 7.088, "b": 9.746, "c": 6.741}, "sites": [["Sr", "4c", 0.0768, 0.25, 0.4768], ["Hf", "4a", 0, 0, 0], ["S", "4c", 0.4823, 0.25, 0.5941], ["S", "8d", 0.1981, 0.548, 0.694]], "relaxed_in": "r²SCAN", "starting_structure": "a calculated one from the Materials Project"}, "ground_state": {"method": "r²SCAN", "program": "our DFT code", "energy_above_hull_meV_per_atom": 7, "magnetic_order": "none"}, "notes_on_the_results": {"notes": ["VASP then ran HSE06 on two of the defect's structures and on the perfect cell, with the atoms held. Those are the states that were stable in r²SCAN or might become so, and the hybrid hasn't tested any other charge. The valence-band top is the perfect cell's highest level, moved by r²SCAN's step from its k-point to the true top, and the gap of 2.3 eV is HSE06's by our DFT code. These values leave out spin–orbit coupling, which narrows the ground state's gap by 0.11 eV.", "As the Fermi level rises through the gap, the defect's charge goes from +1 to 0. (+1/0) is shallow: no deeper state of its electron was found, and a hydrogen-like model with a calculated band mass of 0.45 free-electron masses binds it by under 0.01 eV. No negative state was found to be stable in the gap.", "Counting from the valence-band top, the study from r²SCAN's energies, in the same gap, has (+1/0) shallow, under 0.01 eV from the conduction-band bottom by a hydrogen-like model.", "At a charge of +1, it has 2 Hf at 2.71 Å and 2 Sr at 3.02 Å, where S had 2 Hf at 2.52 Å and 2 Sr at 2.97 Å.", "In HSE06 some of the charge is in a band at a charge of 0, so that state is left out.", "At a charge of −1 the extra electrons spread widely from each of the search's usual starting structures that settled in PBEsol, whose conduction band lies too low. So four distorted starting structures were relaxed again at a k-point where that band lies 0.26 eV higher. None gave a settled structure with those electrons localised in the gap. A DX centre isn't ruled out.", "These further numbers aren't settled. A state at a charge of 0 isn't counted, since some of the charge is in a band. If it is counted, then by HSE06's own states, at +1 and 0, (+1/0) lies 0.25 eV inside the conduction band. The energy of so spread an electron depends on the cell. At its one k-point, the perfect crystal's lowest empty level lies 0.42 eV above the conduction-band bottom, and the electron gains up to 0.09 eV by exchange with itself.", "The remaining notes are on the crystal's structure and ground state.", "The crystal lies 7 meV per atom above another structure of this formula, one from OQMD in space group Pnma too but with its atoms arranged differently."]}, "run_times": {"this_property": ["Our DFT code, r²SCAN single point (20 atoms, 24 k-points): 33 s on 4 vCPUs (AMD EPYC).", "Our DFT code, HSE06 single point with band energies (20 atoms, 24 k-points, bands at 5 k-points): 4.3 min on 16 vCPUs (AMD EPYC).", "Our DFT code, r²SCAN single point with band energies (20 atoms, 54 k-points, bands at 4 k-points): 37 s on 4 vCPUs (AMD EPYC).", "Our DFT code, r²SCAN DFPT Γ-point phonons, permittivity and Born charges with their ground state (20 atoms, 36 k-points, further k-points of its own for the field's response): 3.1 min on 16 vCPUs (AMD EPYC).", "pydefect, finite-size charge corrections, 11 runs: 2 to 3 s each on 4 vCPUs (AMD EPYC), summing to 24 s.", "Its runs, timed or not, include those on the perfect crystal, and the semilocal search for the defect's structures."]}}